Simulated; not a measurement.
{"formula": "K4ThPu3S8", "space_group": "R-3m", "property": "relaxed structure and formation energy", "method": {"name": "r²SCAN+rVV10", "program": "dft", "known_error": "On compounds of Pa to Cm in our tests, with or without rVV10, it missed over 50 measured formation enthalpies by 0.07 to 0.08 eV per atom and 147 volumes by 2.2% on average."}, "notes": ["A learned potential took the relaxation's first steps, and DFT finished it. No distortion of lower symmetry was looked for, except any that an order of spins or orbitals brings, so the crystal may be unstable against one.", "The values with spin–orbit coupling rest on a further run, with no atom moved and the spins started along c. All the others leave it out. With Pa to Cm we haven't tested the coupling's effect on the formation energy against measurement, and it can differ much between functionals and between programs.", "The hull is built from a list of measured and predicted phases of these elements, in the same method. Most of those were relaxed by a learned potential and then loosely by DFT, which in a few left the potential's cell as it was.", "In our tests the cohesive energies of Th to Cm missed by up to 1 eV per atom.", "The density takes Pu's mass number as 244.", "The states at the Fermi level are averaged over about 0.1 eV.", "A label such as K1 counts that element's sites, in the structure's order.", "The formation energy is relative to bcc K, fcc Th, distorted δ-Pu (not its usual form, antiferromagnetic in r²SCAN+rVV10, unlike the real metal) and orthorhombic S₈.", "Our list of phases has no other structure of this formula, so none was compared.", "A partly filled 5f shell has several states in r²SCAN, and a calculation can end in one that is up to 0.1 eV per atom above the lowest, with another gap and another ranking of the magnetic orders. In our tests, r²SCAN's volumes for metals with moments on plutonium ran from 6% too small to 10% too large.", "The moments on plutonium are the spins alone, without the orbital moment, which opposes the spin and is usually as large or larger. The real moments on plutonium, and their order, may be quite different, and in many such metals they vanish. With five 5f electrons plutonium's real moment is about 1 μB at most, and with six it is zero, so a larger spin here doesn't mean a larger real moment.", "Thorium and plutonium have no stable isotopes, so this crystal is radioactive.", "r²SCAN+rVV10 can give a metal moments that are too large, or that the real one lacks, and can choose the wrong order."], "caution": "Some of these results are doubtful; see the notes after them.", "values": {"formation_energy_eV_per_atom": -1.994, "energy_above_hull_meV_per_atom": 9, "cohesive_energy_eV_per_atom": 4.85, "band_gap_eV": 0.0, "states_at_fermi_level_per_eV_per_atom": 0.58, "unenhanced_sommerfeld_coefficient_mJ_per_K2_per_mol_of_atoms": 1.36, "density_g_per_cm3": 5.26, "volume_Å3_per_atom": 27.17, "magnetic_order": "ferromagnetic", "kind_of_order_is_decided_in_this_method": false, "net_moment_μB_per_formula_unit": 16.0, "formation_energy_with_spin_orbit_eV_per_atom": -1.971, "band_gap_with_spin_orbit_eV": 0.0, "states_at_fermi_level_with_spin_orbit_per_eV_per_atom": 0.61, "dimensions_of_bonding": 3, "is_polar": false, "nearest_neighbours_Å": {"Th–S": 2.8, "Pu–S": 2.83, "K–S": 3.19}, "neighbours": {"K1": "6 S at 3.23 Å [KS₆ octahedron, angles 82 to 98°]", "K2": "6 S (4 at 3.19 and 2 at 3.21 Å) [KS₆ octahedron, angles 80 to 100°]", "Th": "6 S at 2.80 Å [ThS₆ octahedron, angles 86 to 94°]", "Pu": "6 S (2 at 2.83 and 4 at 2.85 Å) [PuS₆ octahedron, angles 84 to 96°]", "S1": "3 Pu at 2.83 Å and 3 K at 3.21 Å", "S2": "1 Th at 2.80 Å, 2 Pu at 2.85 Å and 3 K (2 at 3.19 and 1 at 3.23 Å)"}, "lowest_mixture_of_other_formulas": [{"formula": "KPuS2", "space_group": "R-3m", "share_of_atoms": 0.5, "formation_energy_eV_per_atom": -1.972, "structure_is_by_analogy": true}, {"formula": "K2ThS3", "space_group": "C2/m", "share_of_atoms": 0.375, "formation_energy_eV_per_atom": -1.986, "structure_is_from": "Alexandria"}, {"formula": "PuS", "space_group": "R-3m", "share_of_atoms": 0.125, "formation_energy_eV_per_atom": -2.178, "structure_is_from": "the Materials Project"}], "energy_above_that_mixture_meV_per_atom": 9}, "structure": {"cell": {"a": 8.327, "c": 21.714}, "sites": [["K", "3a", 0, 0, 0], ["K", "9e", 0.5, 0, 0], ["Th", "3b", 0, 0, 0.5], ["Pu", "9d", 0.5, 0, 0.5], ["S", "6c", 0, 0, 0.2357], ["S", "18h", 0.1639, 0.8361, 0.5694]], "relaxed_in": "r²SCAN+rVV10", "before_relaxation": {"source": "a calculated one from the Alexandria database", "space_group": "R-3m", "cell": {"a": 8.297, "c": 22.062}, "sites": [["K", "3a", 0, 0, 0], ["K", "9e", 0.5, 0, 0], ["Th", "3b", 0, 0, 0.5], ["Pu", "9d", 0.5, 0, 0.5], ["S", "6c", 0, 0, 0.2325], ["S", "18h", 0.1654, 0.8346, 0.5682]]}}, "notes_on_the_results": {"notes": ["Through its 6 S, Th shares edges with 6 Pu. Through its 6 S, Pu shares edges with 2 Th and 4 Pu. That count leaves out K.", "The magnetic order is undecided, since the lowest states are too close to rank with confidence.", "Any gap is under 0.05 eV. Its Fermi level lies less than 0.1 eV above a gap of about 0.4 eV, with 1 electron between them for every 16 atoms. DFT can miss strong correlation in the 5f bands of plutonium, so the real states at the Fermi level may be quite different."]}, "run_times": {"relaxation_and_ground_state": ["The learned potential PET-OMat, first guess at the structure, which DFT may not use (16 atoms): 9 s on 4 vCPUs (AMD EPYC).", "r²SCAN+rVV10 single point (16 atoms, 3×3×3 k-mesh, spin-polarised): 2.4 min on 4 vCPUs (Intel Xeon).", "r²SCAN+rVV10 single point, 12 runs (spin-polarised): from 23 s (32 atoms, 49 k-points, light settings) to 11 min (64 atoms, 64 k-points, light settings) on 16 vCPUs, summing to 33 min.", "r²SCAN+rVV10 relaxation (16 atoms, 98 k-points, spin-polarised, 6 steps): 3.3 min on 16 vCPUs (Intel Xeon).", "r²SCAN+rVV10 single point with band energies, 2 runs (16 atoms, 8×8×8 k-mesh, spin-polarised): 65 s (bands at 3 k-points) and 2.1 min (bands at 65 k-points) on 16 vCPUs.", "r²SCAN+rVV10 single point with density of states (16 atoms, 50 k-points, 400-point k-mesh for the density of states, spin-polarised): 38 s on 16 vCPUs (Intel Xeon).", "r²SCAN+rVV10+SOC single point with density of states (16 atoms, 50 k-points, 400-point k-mesh for the density of states): 11 min on 16 vCPUs (Intel Xeon).", "Together these used 14 vCPU-hours."]}}